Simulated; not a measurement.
{"formula": "C28H34N8O8S2", "space_group": "P-1", "property": "effective masses", "method": {"name": "r²SCAN+rVV10 without spin–orbit coupling or phonons, as the bare bands' conductivity masses, averaged over each edge's carriers at 300 K", "program": "The DFT code and BoltzTraP2 26.3.1"}, "notes": ["A carrier's mass is the harmonic mean over directions.", "The distance to the next band is the least at one k-point, among the states within 0.1 eV of the edge.", "A density-of-states mass gives the effective density of states at 300 K, and can lie under the conductivity mass where a band isn't parabolic.", "Values are capped at 50 mₑ. A heavier mass is only rough, and the interpolation's noise can make it far too light.", "Coordinates of k are in the reciprocal axes of the conventional cell.", "The remaining notes are on the crystal's structure and ground state.", "In a crystal of molecules, the gap in r²SCAN+rVV10 was typically 35 to 45% narrower than by G₀W₀ in our tests."], "values": {"electron_mass_mₑ": 20, "electron_masses_by_direction_mₑ": {"at 2° from a": 7.6, "at 2° from the normal to the ac plane": "over 50", "normal to the ab plane": "over 50"}, "electron_density_of_states_mass_mₑ": 7.9, "effective_density_of_conduction_states_at_300_K_per_cm3": 5.6e+20, "conduction_bottom_at": "zone-boundary point k = (0.5, 0, 0)", "distance_to_the_next_conduction_band_eV": 1.49, "hole_mass_mₑ": "over 50", "hole_masses_by_direction_mₑ": {"at 10° from the normal to the bc plane": "over 50", "at 5° from b": "over 50", "normal to the ab plane": "over 50"}, "hole_density_of_states_mass_mₑ": 16, "effective_density_of_valence_states_at_300_K_per_cm3": 1.6e+21, "valence_top_at": "zone-boundary point k = (0.5, 0, 0)", "distance_to_the_next_valence_band_eV": 0.21}, "structure": {"cell": {"a": 6.039, "b": 7.249, "c": 17.479, "alpha": 88.76, "beta": 98.18, "gamma": 97.16}, "sites": [["C", "2i", -0.0013, 0.263, 0.303], ["C", "2i", 0.0433, 0.6771, 0.6264], ["C", "2i", 0.0632, 0.2429, 0.0771], ["C", "2i", 0.1254, 0.4359, 0.4205], ["C", "2i", 0.127, 0.2462, 0.7309], ["C", "2i", 0.1425, 0.1994, 0.6559], ["C", "2i", 0.2081, 0.3145, 0.2785], ["C", "2i", 0.3011, 0.2162, 0.7897], ["C", "2i", 0.3363, 0.4843, 0.3965], ["C", "2i", 0.3314, 0.1235, 0.6389], ["C", "2i", 0.3767, 0.4249, 0.3253], ["C", "2i", 0.4756, 0.9846, 0.457], ["C", "2i", 0.4946, 0.9067, 0.3024], ["C", "2i", 0.4891, 0.1404, 0.7731], ["H", "2i", -0.0191, 0.306, 0.744], ["H", "2i", 0.0111, 0.2211, 0.6089], ["H", "2i", 0.0641, 0.5241, 0.0781], ["H", "2i", 0.1317, 0.8234, 0.7338], ["H", "2i", 0.1132, 0.9718, 0.0771], ["H", "2i", 0.2048, 0.7148, 0.6066], ["H", "2i", 0.2357, 0.9238, 0.9217], ["H", "2i", 0.2393, 0.6871, 0.9049], ["H", "2i", 0.2407, 0.2672, 0.2232], ["H", "2i", 0.3263, 0.4487, 0.0791], ["H", "2i", 0.3187, 0.1261, 0.0419], ["H", "2i", 0.3264, 0.8825, 0.443], ["H", "2i", 0.3473, 0.9656, 0.3145], ["H", "2i", 0.3765, 0.8822, 0.181], ["H", "2i", 0.4664, 0.5686, 0.4343], ["H", "2i", 0.4461, 0.1153, 0.4268], ["H", "2i", 0.4611, 0.5348, 0.6938], ["O", "2i", 0.0476, 0.2545, 0.8945], ["O", "2i", 0.3306, 0.0842, 0.5636], ["O", "2i", 0.3749, 0.4831, 0.8906], ["O", "2i", 0.4257, 0.1685, 0.936], ["N", "2i", 0.099, 0.5115, 0.4919], ["N", "2i", 0.1507, 0.795, 0.9114], ["N", "2i", 0.1554, 0.4179, 0.0721], ["N", "2i", 0.1889, 0.1044, 0.0732], ["S", "2i", 0.2869, 0.2849, 0.8848]], "relaxed_in": "r²SCAN+rVV10", "starting_structure": "a measured one from the Crystallography Open Database"}, "ground_state": {"method": "r²SCAN+rVV10", "program": "dft", "energy_above_hull_meV_per_atom": 194, "magnetic_order": "none"}, "notes_on_the_results": {"notes": ["Electrons, whose edge lies at the zone-boundary point k = (0.5, 0, 0): 7.60 mₑ at 2° from a, 51 at 2° from the normal to the ac plane and 21000 normal to the ab plane, with a harmonic mean of 19.8. Their density-of-states mass, with all bands and valleys, is 7.88 mₑ. At the edge's own wavevector, the next band lies 1.85 eV higher. Among the states within 0.1 eV of the edge, that vertical distance falls to about 1.49 eV.", "Holes, whose edge lies at the zone-boundary point k = (0.5, 0, 0): 58 mₑ at 10° from the normal to the bc plane, 250 at 5° from b and over 100000 normal to the ab plane, with a harmonic mean of 140. Their density-of-states mass, with all bands and valleys, is 16.3 mₑ. At the edge's own wavevector, the next band lies 0.21 eV lower. Among the states within 0.1 eV of the edge, that vertical distance is no smaller."], "on_the_method": {"known_error": "We have no test on crystals of molecules or on bands as narrow as its electrons' and holes', whose masses depend strongly on the functional, and whose real carriers often hop as small polarons."}}, "run_times": {"this_property": ["r²SCAN+rVV10 single point with band energies, 5 runs (80 atoms, 16 k-points): from 10 s (bands at 1 k-point) to 83 s (bands at 320 k-points) on 16 vCPUs (AMD EPYC), summing to 3.5 min.", "BoltzTraP2, band interpolation and Boltzmann transport (80 atoms, 5 bands, 55 irreducible k-points): 3 s on 4 vCPUs (AMD EPYC).", "Together these used 56 vCPU-minutes."]}}